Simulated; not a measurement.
{"formula": "LiBaAuSe2", "space_group": "Cmme", "property": "spin–orbit splittings at the band edges", "method": {"name": "r²SCAN with spin–orbit coupling", "program": "dft", "known_error": "In our tests on 11 semiconductors with no atom heavier than tellurium, r²SCAN's split-off energies were typically 5% under the measured ones (in Carrier and Wei, arXiv:cond-mat/0403409), while its gaps are usually too narrow, and its spin splittings have had only one test against measurement (Sakano et al., arXiv:1205.3005)."}, "notes": ["The bands, and so the gap, were made self-consistent with spin–orbit coupling, with no atom moved.", "The crystal has an inversion, which with time reversal keeps every level twofold, so no band's spins are split.", "Coordinates of k are in the reciprocal axes of the conventional cell.", "The remaining notes are on the crystal's structure and ground state.", "The gap in r²SCAN+rVV10 is typically 20 to 30% too narrow, by our tests.", "With spin–orbit coupling a gap in r²SCAN+rVV10 is usually too narrow, so it needn't be nearer the real one than the gap without."], "structure": {"cell": {"a": 6.058, "b": 14.139, "c": 5.786}, "sites": [["Li", "4a", 0.25, 0, 0], ["Ba", "4g", 0, 0.25, 0.2697], ["Au", "4d", 0, 0, 0.5], ["Se", "8m", 0, 0.1279, 0.7803]], "relaxed_in": "r²SCAN+rVV10", "starting_structure": "a calculated one from the Alexandria database"}, "values": {"r²SCAN_gap_without_the_coupling_eV": 1.28, "r²SCAN_gap_with_the_coupling_eV": 1.18, "valence_top_at": "near k = (0, 0, 0.42)", "conduction_bottom_at": "zone-boundary point k = (0, 1, 0)", "valence_spin_splitting_meV": 0, "valence_spin_splitting_coefficient_α_eV_Å": 0, "conduction_spin_splitting_meV": 0, "conduction_spin_splitting_coefficient_α_eV_Å": 0}, "ground_state": {"method": "r²SCAN+rVV10", "program": "dft", "energy_above_hull_meV_per_atom": 37, "magnetic_order": "none"}, "notes_on_the_results": {"notes": ["Without the coupling, neither edge is a threefold level that lies clear of the other bands, so no split-off energy is given."]}, "run_times": {"this_property": ["r²SCAN single point, 2 runs (10 atoms): 11 s (36 k-points) and 21 s (160 k-points) on 4 vCPUs (Intel Xeon).", "r²SCAN single point with band energies, 2 runs (10 atoms, 36 k-points): 16 s (bands at 15 k-points) and 26 s (bands at 63 k-points) on 4 vCPUs (Intel Xeon).", "r²SCAN+SOC single point with band energies (10 atoms, 36 k-points, with a search for the band edges over many further k-points): 7 s on 16 vCPUs (AMD EPYC).", "Together these used 6.8 vCPU-minutes."]}}